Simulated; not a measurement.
{"formula": "RbLiPa2S5", "space_group": "I4/mcm", "property": "effective masses", "method": {"name": "r²SCAN without spin–orbit coupling or phonons, as the bare bands' conductivity masses, averaged over each edge's carriers at 300 K", "program": "The DFT code and BoltzTraP2 26.3.1"}, "notes": ["A carrier's mass is the harmonic mean over directions.", "The distance to the next band is the least at one k-point, among the states within 0.1 eV of the edge.", "A density-of-states mass is that of one band with both spins which would hold as many carriers.", "The moments are held in their order, which a real crystal may have lost at 300 K. Another order, even of nearly the same energy, can halve or double a heavy mass.", "Values are capped at 50 mₑ. A heavier mass is only rough, and the interpolation's noise can make it far too light.", "In reality an actinide's 5f bands are much changed by spin–orbit coupling and by correlation, which are left out, so the figures for any edge that is made of them are only a rough guide.", "Coordinates of k are in the reciprocal axes of the conventional cell.", "The remaining notes are on the crystal's structure and ground state.", "Few compounds of Pa have been made, so a missing competing phase is likelier than usual.", "A partly filled 5f shell has several states in r²SCAN, and a calculation can end in one that is up to 0.1 eV per atom above the lowest, with another gap and another ranking of the magnetic orders.", "r²SCAN puts the filled 5f levels of protactinium too high and the empty ones too low, so the real gap may be much wider than r²SCAN's.", "With spin–orbit coupling a gap in r²SCAN is usually too narrow, so it needn't be nearer the real one than the gap without.", "r²SCAN can choose the wrong magnetic order, or give one to a crystal that really has none."], "caution": "Some of these results are doubtful; see the notes after them.", "structure": {"cell": {"a": 7.646, "c": 14.204}, "sites": [["Rb", "4a", 0, 0, 0.25], ["Li", "4b", 0, 0.5, 0.25], ["Pa", "8h", 0.1603, 0.6603, 0], ["S", "4c", 0, 0, 0], ["S", "16l", 0.145, 0.645, 0.3784]], "relaxed_in": "r²SCAN", "starting_structure": "a calculated one from the Alexandria database"}, "values": {"electron_mass_mₑ": 8.0, "electron_masses_by_direction_mₑ": {"in the ab plane": 7.7, "along c": 8.7}, "electron_density_of_states_mass_mₑ": 10, "effective_density_of_conduction_states_at_300_K_per_cm3": 8.1e+20, "conduction_bottom_at": "near k = (0.39, 0.28, 0)", "distance_to_the_next_conduction_band_of_its_spin_eV": 0.0, "distance_to_the_conduction_bottom_of_the_other_spin_eV": 0.02, "hole_mass_mₑ": 5.2, "hole_masses_by_direction_mₑ": {"in the ab plane": 3.6, "along c": "over 50"}, "hole_density_of_states_mass_mₑ": 3.1, "effective_density_of_valence_states_at_300_K_per_cm3": 1.4e+20, "valence_top_at": "zone-boundary point k = (0, 0, 1)", "distance_to_the_next_valence_band_of_its_spin_eV": 0.09, "distance_to_the_valence_top_of_the_other_spin_eV": 1.61}, "ground_state": {"method": "r²SCAN", "program": "dft", "energy_above_hull_meV_per_atom": 0, "magnetic_order": "ferromagnetic", "kind_of_order_is_decided_in_this_method": false}, "notes_on_the_results": {"notes": ["Spin–orbit coupling, which is left out, takes much of r²SCAN's gap, so the real masses may be far from these, and even several times lighter.", "Holes, whose edge lies at the zone-boundary point k = (0, 0, 1): 3.57 mₑ in the ab plane and 66 along c, with a harmonic mean of 5.21. Their density-of-states mass, that of one band with both spins which would hold as many carriers as all their valleys do, is 3.08 mₑ. At the edge's own wavevector, the next band of its spin lies 0.35 eV lower. Among the states within 0.1 eV of the edge, that vertical distance falls to about 0.09 eV. The other spin's edge lies about 1.61 eV lower.", "HSE06 puts the conduction bottom at zone-boundary point k = (0, 0, 1), so the electrons' masses may differ from these.", "The gap of these bands, 0.13 eV, is well under HSE06's, 0.83, so their edges may be other states than the real ones, or have other shapes.", "The remaining notes are on the crystal's structure and ground state.", "The ground state's moments on protactinium are the spins alone, without the orbital moments that spin–orbit coupling brings. The real moments on protactinium, and their order, may be quite different, or they may vanish.", "The magnetic order is undecided, since the lowest states are too close to rank with confidence."], "on_the_method": {"known_error": "We have no test on magnets or on bands as narrow as its electrons' and holes', whose masses depend strongly on the functional, and whose real carriers often hop as small polarons."}}, "run_times": {"this_property": ["r²SCAN single point with band energies, 6 runs (18 atoms, 128 k-points, spin-polarised): from 15 s (bands at 1 k-point) to 1.8 min (bands at 320 k-points) on 16 vCPUs (Intel Xeon), summing to 5.4 min.", "BoltzTraP2, band interpolation and Boltzmann transport (18 atoms, 15 bands, 178 irreducible k-points): 6 s on 4 vCPUs (AMD EPYC).", "Together these used 87 vCPU-minutes."]}}